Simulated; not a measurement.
{"formula": "Y2BiF11", "space_group": "Ibam", "property": "relaxed structure and formation energy", "method": {"name": "r²SCAN", "program": "dft", "known_error": "On oxides and halides in our tests, it missed measured formation enthalpies by 0.07 eV per atom and volumes by 1% on average. Its competing phases and elements may have used any of our builds. Put on one zero, their energies agreed within 0.13 meV per atom in nine of ten, but about one magnetic run in fifty ended in another state."}, "notes": ["A learned potential took the relaxation's first steps, and DFT finished it. No distortion of lower symmetry was looked for, except any that an order of spins or orbitals brings, so the crystal may be unstable against one.", "The values with spin–orbit coupling rest on a further run, with no atom moved. All the others leave it out. In our tests on four compounds of Pb, formation energies lay 0.12 eV per atom below measured enthalpies on average without the coupling, and 0.03 below with it.", "The hull is built from a list of measured and predicted phases of these elements, in the same method. Most of those were relaxed by a learned potential and then loosely by DFT, which in a few left the potential's cell as it was.", "In our tests the cohesive energies of 22 transition metals missed by 0.4 eV per atom on average, and a compound carries its elements' errors in proportion.", "Without spin–orbit coupling, which lowers free atoms of Tl, Pb, Bi and Po, the cohesive energy is too high.", "A label such as F1 counts that element's sites, in the structure's order.", "The formation energy is relative to hcp Y (ferromagnetic in r²SCAN, unlike the real metal; the moments lower that metal by about 40 meV per Y atom), rhombohedral Bi and F₂ molecules.", "Our list of phases has no other structure of this formula, so none was compared.", "The gap of a halide in r²SCAN is typically 25 to 35% too narrow, by our tests."], "structure": {"cell": {"a": 7.938, "b": 10.213, "c": 10.694}, "sites": [["Y", "8j", 0.1362, 0.3182, 0], ["Bi", "4a", 0, 0, 0.25], ["F", "4d", 0.5, 0, 0], ["F", "8j", 0.1291, 0.7209, 0], ["F", "16k", 0.0919, 0.1637, 0.1504], ["F", "16k", 0.2049, 0.064, 0.3585]], "relaxed_in": "r²SCAN", "before_relaxation": {"source": "a calculated one from the Alexandria database", "space_group": "Ibam", "cell": {"a": 8.018, "b": 10.318, "c": 10.938}, "sites": [["Y", "8j", 0.1363, 0.3182, 0], ["Bi", "4a", 0, 0, 0.25], ["F", "4d", 0.5, 0, 0], ["F", "8j", 0.1284, 0.7218, 0], ["F", "16k", 0.0931, 0.1655, 0.1509], ["F", "16k", 0.2078, 0.064, 0.3582]]}}, "values": {"formation_energy_eV_per_atom": -3.323, "energy_above_hull_meV_per_atom": 73, "cohesive_energy_eV_per_atom": 4.76, "band_gap_eV": 1.95, "gap_is_direct": false, "least_direct_gap_eV": 1.99, "density_g_per_cm3": 4.56, "volume_Å3_per_atom": 15.48, "magnetic_order": "none", "formation_energy_with_spin_orbit_eV_per_atom": -3.283, "band_gap_with_spin_orbit_eV": 1.99, "least_direct_gap_with_spin_orbit_eV": 2.03, "dimensions_of_bonding": 3, "is_polar": false, "nearest_neighbours_Å": {"Bi–F": 2.1, "Y–F": 2.11}, "neighbours": {"Y": "7 F at 2.11 to 2.31 Å", "Bi": "8 F (4 at 2.10 and 4 at 2.11 Å) [BiF₈ square antiprism]", "F1": "2 Y at 2.15 Å (180° apart)", "F2": "2 Y at 2.11 and 2.14 Å (163° apart)", "F3": "1 Bi at 2.11 Å and 1 Y at 2.28 Å", "F4": "1 Bi at 2.10 Å and 1 Y at 2.31 Å"}, "lowest_mixture_of_other_formulas": [{"formula": "YF3", "space_group": "Pnma", "share_of_atoms": 0.571, "formation_energy_eV_per_atom": -4.486, "structure_is_from": "the Materials Project"}, {"formula": "BiF5", "space_group": "I4/m", "share_of_atoms": 0.429, "formation_energy_eV_per_atom": -1.941, "structure_is_from": "the Materials Project"}], "energy_above_that_mixture_meV_per_atom": 73}, "notes_on_the_results": {"notes": ["Through its 7 F, Y shares corners with 3 Y and 4 Bi. Through its 8 F, Bi shares corners with 8 Y.", "No moments survive from a start with parallel spins.", "The band gap is indirect, from a point near k = (0.45, 0, 0.03) to Γ. The least direct gap lies at Γ. Here k is in the reciprocal axes of the conventional cell."]}, "run_times": {"relaxation_and_ground_state": ["The learned potential PET-MAD, first guess at the structure, which DFT may not use (28 atoms): 15 s on 4 vCPUs (AMD EPYC).", "r²SCAN single point, 2 runs (28 atoms): 8 s (16 k-points) and 21 s (3×3×3 k-mesh, spin-polarised) on 4 vCPUs (AMD EPYC).", "r²SCAN single point (28 atoms, 96 k-points): 10 s on 16 vCPUs (AMD EPYC).", "r²SCAN relaxation (28 atoms, 3×3×3 k-mesh, 5 steps): 11 s on 16 vCPUs (AMD EPYC).", "r²SCAN single point with band energies, 2 runs (28 atoms, 3×3×3 k-mesh): 8 s (bands at 15 k-points) and 13 s (bands at 46 k-points) on 16 vCPUs (AMD EPYC).", "r²SCAN+SOC single point with band energies (28 atoms, 16 k-points, bands at 12 k-points): 18 s on 16 vCPUs (AMD EPYC).", "Together these used 19 vCPU-minutes."]}}